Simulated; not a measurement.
{"formula": "La5W2O12", "space_group": "C2/m", "property": "band gap and magnetic moments under pressure", "method": {"name": "r²SCAN+U (U = 3 eV on W), from cells of slightly less and more volume with the shape and atoms relaxed, at 0 K", "program": "dft", "known_error": "In our tests of r²SCAN on nine mostly stiff crystals without moments, the gap's dE/d ln V was on average 1.0 eV from the measured one and its dE/dP 7 meV per GPa, though a soft crystal's error per GPa can be many times that, and those tests say nothing of a magnet's slopes."}, "notes": ["The slopes leave out spin–orbit coupling, which can change them.", "The remaining notes are on the crystal's structure and ground state.", "r²SCAN+U can choose the wrong magnetic order, or give one to a crystal that really has none.", "A U works against bonds between atoms of Mo or W, and favours moments in their place: in our tests with r²SCAN, it removed the pairs of MoO₂'s measured structure, and took the real La₂Mo₂O₇ from 9 to 67 meV per atom above the hull. This crystal has such bonds, so its energy above the hull is probably too high."], "caution": "Some of these results are doubtful; see the notes after them.", "structure": {"cell": {"a": 12.998, "b": 5.899, "c": 8.003, "beta": 107.92}, "sites": [["La", "2a", 0, 0, 0], ["La", "4i", 0.3106, 0, 0.1433], ["La", "4i", 0.3135, 0, 0.671], ["W", "4h", 0, 0.2149, 0.5], ["O", "4i", 0.0017, 0, 0.6963], ["O", "4i", 0.4998, 0, 0.335], ["O", "8j", 0.1572, 0.2512, 0.0798], ["O", "8j", 0.1555, 0.2503, 0.5754]], "relaxed_in": "r²SCAN+U (U = 3 eV on W)", "starting_structure": "a calculated one from the Alexandria database"}, "values": {"gap_slope_with_pressure_meV_per_GPa": -2.0, "gap_slope_with_log_volume_eV": 0.31, "least_direct_gap_slope_with_log_volume_eV": 0.31, "log_moment_slope_with_log_volume": 0.09, "hydrostatic_bulk_modulus_GPa": 150}, "ground_state": {"method": "r²SCAN+U", "program": "dft", "energy_above_hull_meV_per_atom": 29, "band_gap_eV": 1.02, "band_gap_with_spin_orbit_eV": 1.01, "magnetic_order": "ferromagnetic", "kind_of_order_is_decided_in_this_method": false}, "notes_on_the_results": {"notes": ["With 2% less and more volume (steps of 0.02 in ln V), and the shape and atoms relaxed, in the same magnetic order, the pressure changes by +3.14 and −2.87 GPa, which is a bulk modulus of 150 GPa. Each 1% of volume changes a by 0.28%, b by 0.37% and c by 0.36%, and the angles too.", "The r²SCAN+U gap changes by −7 meV when squeezed and by +5 meV when stretched, so dE/d ln V is 0.31 eV and dE/dP is −2.0 meV per GPa.", "The least direct gap changes by −7 meV when squeezed and by +5 meV when stretched, so its dE/d ln V is 0.31 eV and its dE/dP is −2.0 meV per GPa.", "The integral of the spin density's size, which is 0.06 μB per atom, changes by −0.18% when squeezed and by +0.19% when stretched, so d ln m/d ln V is 0.09. The net moment doesn't change.", "A slope of under 1 eV in the volume is within the method's error, so even its sign is unsure.", "The remaining notes are on the crystal's structure and ground state.", "The lowest calculated mixture of competing phases rests on the fitted energy of W, with which that metal's compounds are usually off by 0.1 eV for each of its atoms, and seldom by over 0.3. Alloys and other metal-rich compounds of W are left out in r²SCAN+U, and one of them might lower the mixture.", "The magnetic order is undecided, since the lowest states are too close to rank with confidence.", "The gap depends on the order: in r²SCAN+U and on the same k-points, another state, with opposed spins and no net moment, has a gap that is 0.10 eV wider.", "Where a spin is spread over several atoms, as here, the gap in r²SCAN+U was mostly from a tenth to nearly all of HSE06's in our tests."]}, "run_times": {"this_property": ["r²SCAN+U relaxation in a fixed cell, 7 runs (19 atoms, 162 k-points, spin-polarised): from 42 s (3 steps) to 76 s (5 steps) on 16 vCPUs (AMD EPYC), summing to 6.8 min.", "r²SCAN+U single point with band energies, 3 runs (19 atoms, 162 k-points, bands at 53 k-points, spin-polarised): 30 to 36 s each on 16 vCPUs (AMD EPYC), summing to 96 s.", "Together these used 2.2 vCPU-hours."]}}